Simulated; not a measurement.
{"material": "Cu₁₀Sn₃ with Co on 4 of 20 Cu sites and Bi on 1 of 6 Sn sites", "family": "alloyed compounds of solder joints and wire bonds", "design": {"compound": "Cu10Sn3", "pad_additive": "Co", "pad_percent": 20, "solder_additive": "Bi", "solder_percent": 20}, "formula": "Cu16Co4Sn5Bi", "started_from": "a measured structure of the plain compound (Brandon et al., Acta Crystallographica B 31, 774, 1975; Crystallography Open Database 2106488)", "space_group_of_that_start": "P6_3", "method": "r²SCAN, at 0 K, with the cell and atoms relaxed and without spin–orbit coupling", "check_against_measurements": {"summary": "For plain compounds the change of volume passed its check against diffraction, where differences between two missed by 1.6 percentage points (root mean square, 106 crystals), or 2.1 for those of Fe and Co (19). So did an additive's effect on it in alloys without Fe or Co, missing by 0.8 in 10 series. The heat was compared with calorimetry on 52 crystals, and on 11 additions, whose effects it missed by 3.7 kJ for each mole of atoms, against a bar of 2.5, and the energy above rivals is unchecked.", "properties": {"change of volume": {"bar": "missed, with an error in an additive's effect of 1.01 percentage points in alloys with Fe or Co, the only ones that missed, against a bar of 1 and 1.7 for predicting no change", "least_change_taken_as_resolved": "2.2 percentage points"}, "heat of reaction": {"bar": "missed, with an error in a change of 11 kJ for each mole of atoms, against a bar of 8 and 27 for predicting no change", "least_change_taken_as_resolved": "11.1 kJ/mol of atoms"}}}, "warnings": "The compound is in the lowest of the ordered structures that were tried, which isn't always the one that is known, and it may form only when hot or under pressure. Most measured compounds of Cu, Ni, Fe and Co give out more heat than is calculated, so a positive heat needn't mean that one doesn't form. The rivals are the elements and a list of binary compounds, calculated in the same way, with no solid solutions or ternary compounds. Phonons aren't tested.", "volume_change_on_forming_from_the_solid_elements_percent": -9.53, "heat_of_formation_kJ_per_mole_of_atoms": 9.06, "energy_above_its_rivals_kJ_per_mole_of_atoms": 10.98, "rivals_lowest_mixture_by_shares_of_the_atoms": {"Cu": 0.423, "Co": 0.154, "Bi": 0.038, "CuSn": 0.385}, "largest_move_of_an_atom_on_relaxing_angstrom": 0.25, "largest_strain_of_the_cells_shape_percent": 1.7, "passes_the_test_of_stability": false, "test_of_stability": "On relaxing, no atom moves by over 0.6 Å and the cell's shape strains by at most 12%. The crystal also lies at most 5 kJ for each mole of atoms above its rivals, or, if the compound without additives already lies above its own rivals, at most 5 kJ more than that.", "volume_cubic_angstrom_per_atom": 13.926, "density_g_per_cm3": 9.425, "structure_before_relaxing": {"cell_angstrom": [[7.2681, 0.0, 0.0], [-3.6341, 6.2944, 0.0], [0.0, 0.0, 7.7976]], "symbols": ["Cu", "Cu", "Cu", "Cu", "Cu", "Cu", "Cu", "Cu", "Co", "Cu", "Co", "Cu", "Cu", "Cu", "Cu", "Cu", "Cu", "Co", "Cu", "Co", "Bi", "Sn", "Sn", "Sn", "Sn", "Sn"], "fractional_positions": [[0.0, 0.0, 0.0], [0.0, 0.0, 0.5], [0.33333, 0.66667, 0.0677], [0.66667, 0.33333, 0.5677], [0.33333, 0.66667, 0.404], [0.66667, 0.33333, 0.904], [0.33333, 0.66667, 0.7327], [0.66667, 0.33333, 0.2327], [0.0179, 0.3528, 0.5622], [0.6651, 0.0179, 0.0622], [0.6472, 0.6651, 0.5622], [0.9821, 0.6472, 0.0622], [0.3349, 0.9821, 0.5622], [0.3528, 0.3349, 0.0622], [0.035, 0.3574, 0.8946], [0.6776, 0.035, 0.3946], [0.6426, 0.6776, 0.8946], [0.965, 0.6426, 0.3946], [0.3224, 0.965, 0.8946], [0.3574, 0.3224, 0.3946], [0.02, 0.32, 0.2277], [0.7, 0.02, 0.7277], [0.68, 0.7, 0.2277], [0.98, 0.68, 0.7277], [0.3, 0.98, 0.2277], [0.32, 0.3, 0.7277]]}, "structure_after_relaxing": {"cell_angstrom": [[7.2108, 0.0169, 0.0245], [-3.5907, 6.2938, -0.0071], [0.0262, 0.0063, 7.9673]], "symbols": ["Cu", "Cu", "Cu", "Cu", "Cu", "Cu", "Cu", "Cu", "Co", "Cu", "Co", "Cu", "Cu", "Cu", "Cu", "Cu", "Cu", "Co", "Cu", "Co", "Bi", "Sn", "Sn", "Sn", "Sn", "Sn"], "fractional_positions": [[-0.00125, -0.00098, -0.03187], [-3e-05, -0.00285, 0.49595], [0.33381, 0.67129, 0.05181], [0.67344, 0.32841, 0.55271], [0.33498, 0.67606, 0.41799], [0.67019, 0.33123, 0.9041], [0.3418, 0.67543, 0.73284], [0.6517, 0.32458, 0.23146], [0.03889, 0.35982, 0.56707], [0.66351, 0.0209, 0.06155], [0.64146, 0.66157, 0.5607], [0.96717, 0.64748, 0.05985], [0.33248, 0.97813, 0.56858], [0.36088, 0.32483, 0.05971], [0.03204, 0.36166, 0.89274], [0.66661, 0.02184, 0.39824], [0.64596, 0.67026, 0.8994], [0.96252, 0.64501, 0.39994], [0.32877, 0.97534, 0.89871], [0.36108, 0.33553, 0.41079], [0.02358, 0.32142, 0.23183], [0.71673, 0.02387, 0.72827], [0.6742, 0.70078, 0.23195], [0.97611, 0.67617, 0.72458], [0.27817, 0.97029, 0.23642], [0.32522, 0.30192, 0.73047]]}, "additives_sites": "One ordered arrangement, the lowest that the learned potential PET-MAD found on relaxing candidates. It also gave the starting volume.", "moments_from_a_parallel_start_bohr_magnetons": [-0.01, -0.0, -0.01, 0.02, 0.01, -0.0, -0.01, -0.0, 1.53, -0.0, 1.61, -0.01, -0.02, -0.01, 0.0, -0.0, -0.0, 1.47, 0.0, 1.6, -0.02, -0.01, -0.02, -0.01, -0.02, -0.0], "run_times": ["search of arrangements with the learned potential PET-MAD (26 atoms): 101 s on 16 vCPUs (Intel Xeon).", "r²SCAN relaxation of the cell (26 atoms): 5,024 s on 16 vCPUs (AMD EPYC).", "r²SCAN relaxation of the cell, 3 runs (26 atoms): 4,936 to 6,151 s each on 60 vCPUs (AMD EPYC, Intel Xeon)."]}